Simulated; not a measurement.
{"title": "First ligand exchange, on β-Si₃N₄(10-10) with 4.5 NH₂ and 4.5 NH per nm²: Ti(NMe₂)₄ binds at N–H and loses NMe₂ as HNMe₂", "sort": "first ligand exchange", "process": "Steps of this sort occur in a precursor's half-cycle of atomic layer deposition. These molecules and this surface are one of many combinations that were calculated for comparison, and need not be a working process.", "equation": "N–H* + Ti(NMe₂)₄ → N–Ti(NMe₂)₃* + HNMe₂", "notation": "A star marks what is bound to the surface. NMe₂ is dimethylamido.", "surface": "β-Si₃N₄(10-10) with 4.5 NH₂ and 4.5 NH per nm²", "molecules": ["Ti(NMe₂)₄, tetrakis(dimethylamido)titanium (TDMAT)", "HNMe₂, dimethylamine"], "series": [{"series": "on several surfaces: Ti(NMe₂)₄ binds at X–H and loses NMe₂ as HNMe₂", "what_changes": "the surface", "here": "β-Si₃N₄(10-10) with 4.5 NH₂ and 4.5 NH per nm²"}, {"series": "on β-Si₃N₄(10-10) with 4.5 NH₂ and 4.5 NH per nm²: M(NMe₂)₄ binds at N–H and loses NMe₂ as HNMe₂", "what_changes": "the central atom M", "here": "Ti"}, {"series": "on β-Si₃N₄(10-10) with 4.5 NH₂ and 4.5 NH per nm²: TiL₄ binds at N–H and loses L as HL", "what_changes": "the ligand L", "here": "NMe₂"}], "method": {"slab": "The slab was cut from the bulk crystal, with six planes of Si. Its lowest layers are held at the bulk's places, and their cut bonds are capped with H. Its top was annealed with the learned potential PET-MAD-S 1.6, and r²SCAN+rVV10 then chose among several forms. The cell has r²SCAN+rVV10's own lattice constants. For this record DFT relaxed all but the 48 held atoms of the slab's 120 (Si₃₆N₅₄H₃₀), in a periodic cell of 11.56 by 11.56 Å at 98° (1.32 nm²) that is 27.5 Å high. Any DFT that went into making the slab beforehand, as for its lattice constants, was done in our DFT code, another plane-wave PAW code.", "dft": "Plane-wave PAW DFT in VASP 6.6.1, with a cutoff of 500 eV, the Γ point alone, Gaussian smearing of 0.01 eV and a dipole correction. Each gas is one molecule in a box, at the same cutoff. The PAW datasets are VASP's C_GW_new, H_GW, N_GW_new, Si and Ti_sv_GW, whose projectors are applied in real space on slabs. Structures were converged on r²SCAN+rVV10's own forces, to 0.03 eV/Å unless a doubt says otherwise, by our optimiser, in which a learned potential only chooses the next point. Each energy is then a single point from a fresh start, with its total moment held at a whole number. Where a closed shell on a slab had orbitals that polarise easily, or a narrow gap, a start with opposed moments was tried too, and a triplet if that won, if the gap was narrow or, in r²SCAN+rVV10, if one atom had filled and empty levels close together. A molecule with a small gap was tried at other total moments. Other methods began from r²SCAN+rVV10's moments, and on a slab kept an open shell's total. The lowest state is given, and that search can miss a lower one. The values in HSE06-D3(BJ), rev-vdW-DF2 and RPBE are such single points on r²SCAN+rVV10's structures, and not those methods' own minima or saddles. RPBE has no dispersion term, so can put a state that dispersion binds, as it does a large adsorbed molecule, far too high. Short launches in RPBE start each run, seed its spins, and print the charges of r²SCAN+rVV10's orbitals, which they then hold still. Their energies and forces, of which VASP can warn, aren't used.", "search": "Paths were searched with the potential PET-MAD (PET-MAD-S 1.6, learned from r²SCAN without spin), with D3(BJ) added. From 12 choices of reacting atoms it relaxed 219 poses with the bonds half made, tried to climb from 32 of them to saddles, and drove the bonds from 20 other starts, and found 36 paths, repeats included. The choices were of these sorts: at an NH₂ bonded to one Si, with that group's own hydrogen; at an NH bonded to two Si, with that group's own hydrogen; at an NH₂ bonded to one Si, with the proton of a neighbour, an NH₂ bonded to one Si; at an NH bonded to two Si, with the proton of a neighbour, an NH bonded to two Si; at an NH₂ bonded to one Si, with that group's own hydrogen, from a start that also touches an NH₂ bonded to one Si; at an NH bonded to two Si, with that group's own hydrogen, from a start that also touches an NH bonded to two Si. A second learned potential made 187 further searches for saddles and relaxed 200 poses of the adsorbed gas. 7 of the lowest paths were then tried in DFT. The record gives one that runs downhill from the gas if there is one, and otherwise the lowest, preferring those without side reactions. Each saddle has a negative curvature in DFT, and was followed down on both sides. A lower path, or another reaction altogether, may exist. Any barrier between the gas and the path's start wasn't searched for in DFT.", "clusters": "A value “on a cluster” is the slab's in HSE06-D3(BJ), plus the named method's less HSE06-D3(BJ)'s on C8H33N7Si2Ti, which is cut from each structure around the reacting atoms, with H on its 5 cut bonds. A gas is its own cluster. Those runs are PySCF's, all-electron and scalar-relativistic (X2C), with density fitting and no counterpoise correction. The functionals are in x2c-TZVPPall with added diffuse functions, and the VV10 and rVV10 terms are evaluated on densities that were converged without them. Whatever the cluster leaves out, such as most of a molecule's binding by dispersion, stays the hybrid's. As a test of the cut, the change from r²SCAN+rVV10 to HSE06-D3(BJ) in the barrier differs by 0.12 eV between cluster and slab, or 16% of that value. In six other cases, ωB97M-V's values on a cluster lay a mean 0.07 eV (6%) from its values on the whole slab in our DFT code, mostly binding more, and 0.19 eV (25%) for one adsorption.", "zero_point_terms": "They are harmonic, from the vibrations of 17 atoms at and around the reacting bonds, with all the others held. Each is for r²SCAN+rVV10's own states, and needn't suit a method whose value is between others. None is given for a value whose free molecule isn't wholly among those atoms. DFT's are from central differences of 0.03 Å, which soften the turning of an X–H, so that a free H₂'s or HF's reads up to about 200i cm⁻¹. "}, "known_errors": ["This sort of step missed our check against measurements. Against 4 measured apparent activation energies, of silanes with silica's OH and of water with Al–CH₃, with zero-point terms added, r²SCAN+rVV10 was off by 0.27 eV on average (31% of their mean size), and too low in 2. On the same structures the error was 0.26 eV (30%) in HSE06-D3(BJ), 0.28 eV (33%) in rev-vdW-DF2, 0.48 eV (56%) in RPBE. Of 5 differences over 0.3 eV between those cases, r²SCAN+rVV10 had the right sign in 3, and was off by 0.45 eV (55%) on average. One reference was measured in supercritical CO₂, and one is our slope through two measured rates. No barrier of a metal precursor, or on a nitride, was checked. As a rough test of energies, one molecule's ligand exchanges in r²SCAN+rVV10 released this share of a whole cycle's measured heat, which includes the film's condensation: 72% for Al₂O₃. These checks, and any counts of repeated searches, are from calculations in our DFT code, another code. On our DFT code's structures for 81 cases, VASP's barriers and energies differed from that code's by a mean 0.016 eV in r²SCAN+rVV10 (1.4% of their mean size), by 0.009 eV or less in HSE06-D3(BJ) and RPBE (under 1%), and by 0.031 eV in rev-vdW-DF2 (3%). In the 38 quickest of 64 cases that were repeated whole, r²SCAN+rVV10's values differed by a median 0.013 eV (1%). But three of those searches ended with another path or site, and had values up to fourfold, or 1.5 eV, apart.", "In 97 random steps of this kind, searched with one potential, a second search with twice the tries found a path more than 0.1 eV lower, or one with no barrier, in 16, where barriers averaged 0.9 eV. Three slower ones hadn't ended, and neither search can find a mechanism that wasn't among its routes.", "In our DFT code, a finer k-mesh moved barriers and reaction energies by under 0.01 eV on average (under 1%), and by 0.17 eV at most.", "Energies are electronic ones, extrapolated to no smearing, with no zero-point, thermal or entropy terms and no spin–orbit coupling. They hold for this slab and coverage, and the slab's size wasn't varied for this case."], "doubts": ["Some of these results are doubtful; see the notes after them."], "reacting_bonds": {"site_and_mechanism": "at an NH₂ bonded to one Si, with that group's own hydrogen", "bonds_to_form": ["H115–N132", "Ti121–N103"], "bonds_to_break": ["N103–H115"], "bonds_free_to_break_or_stay": ["Ti121–N132"]}, "outcome": "One saddle was found on the path.", "values": [{"quantity": "barrier", "definition": "The energy of the saddle less that of the adsorbed complex. The path itself starts 0.58 eV above the latter, and no barrier between those two was calculated.", "eV": {"r²SCAN+rVV10": 0.75, "HSE06-D3(BJ)": 0.81, "rev-vdW-DF2": 0.79, "RPBE": 1.58, "ωB97M-V on a cluster": 0.8}, "agreement": "The slab's 3 methods with dispersion span 0.06 eV, or 8% of r²SCAN+rVV10's value.", "zero_point_term_to_add_eV": {"r²SCAN+rVV10": -0.1}}, {"quantity": "saddle's energy from the gas", "definition": "The energy of the saddle less that of the reactants apart. It's negative where the saddle lies below the gas's level.", "eV": {"r²SCAN+rVV10": -0.14, "HSE06-D3(BJ)": -0.15, "rev-vdW-DF2": 0.0, "RPBE": 2.08, "ωB97M-V on a cluster": -0.15}, "agreement": "The slab's 3 methods with dispersion span 0.15 eV, or 107% of r²SCAN+rVV10's value. RPBE, without dispersion, has the opposite sign to r²SCAN+rVV10."}, {"quantity": "reverse barrier", "definition": "The energy of the saddle less that of the path's end.", "eV": {"r²SCAN+rVV10": 0.8, "HSE06-D3(BJ)": 0.84, "rev-vdW-DF2": 0.74, "RPBE": 0.78, "ωB97M-V on a cluster": 0.95}, "agreement": "The slab's 3 methods with dispersion span 0.10 eV, or 12% of r²SCAN+rVV10's value.", "zero_point_term_to_add_eV": {"r²SCAN+rVV10": -0.15}}, {"quantity": "largest rise", "definition": "Each method's own largest rise from one state to a later one, between the reactants and the products, among the states that it calculated. In r²SCAN+rVV10 it's from the adsorbed complex to the saddle.", "eV": {"r²SCAN+rVV10": 0.75, "HSE06-D3(BJ)": 0.81, "rev-vdW-DF2": 0.79, "RPBE": 2.08, "ωB97M-V on a cluster": 0.8}, "agreement": "The slab's 3 methods with dispersion span 0.06 eV, or 8% of r²SCAN+rVV10's value.", "zero_point_term_to_add_eV": {"r²SCAN+rVV10": -0.1}}, {"quantity": "adsorption energy", "definition": "The energy of the adsorbed complex less that of the reactants apart. It's negative where the gas binds, before it reacts. Only places near the reacting sites were searched.", "eV": {"r²SCAN+rVV10": -0.89, "HSE06-D3(BJ)": -0.97, "rev-vdW-DF2": -0.79, "RPBE": 0.5, "ωB97M-V on a cluster": -0.95}, "agreement": "The slab's 3 methods with dispersion agree on the sign, and span 0.18 eV, or 20% of r²SCAN+rVV10's value. RPBE, without dispersion, has the opposite sign to r²SCAN+rVV10."}, {"quantity": "reaction energy", "definition": "The energy of the products apart less that of the reactants apart. It's negative where the step releases energy. The surface after was relaxed from this path's end, and may not be in its lowest form.", "eV": {"r²SCAN+rVV10": -0.58, "HSE06-D3(BJ)": -0.73, "rev-vdW-DF2": -0.48, "RPBE": 0.35, "ωB97M-V on a cluster": -0.75}, "agreement": "The slab's 3 methods with dispersion agree on the sign, and span 0.25 eV, or 43% of r²SCAN+rVV10's value. RPBE, without dispersion, has the opposite sign to r²SCAN+rVV10."}, {"quantity": "reaction energy before anything leaves", "definition": "The energy of the path's end less that of the reactants apart.", "eV": {"r²SCAN+rVV10": -0.94, "HSE06-D3(BJ)": -0.99, "rev-vdW-DF2": -0.74, "RPBE": 1.3, "ωB97M-V on a cluster": -1.1}, "agreement": "The slab's 3 methods with dispersion agree on the sign, and span 0.25 eV, or 27% of r²SCAN+rVV10's value. RPBE, without dispersion, has the opposite sign to r²SCAN+rVV10."}, {"quantity": "desorption energy of what leaves", "definition": "The energy of the products apart less that of the path's end. It includes the surface's relaxation afterwards, and no barrier to it was searched for.", "eV": {"r²SCAN+rVV10": 0.36, "HSE06-D3(BJ)": 0.26, "rev-vdW-DF2": 0.26, "RPBE": -0.96, "ωB97M-V on a cluster": 0.35}, "agreement": "The slab's 3 methods with dispersion agree on the sign, and span 0.10 eV, or 28% of r²SCAN+rVV10's value. RPBE, without dispersion, has the opposite sign to r²SCAN+rVV10.", "zero_point_term_to_add_eV": {"r²SCAN+rVV10": -0.05}}], "rate_constants": {"about": "log₁₀ of rates in s⁻¹ over one saddle at one site, by harmonic transition-state theory. Each takes its method's energies, and r²SCAN+rVV10's quantum vibrations of the atoms that the zero-point terms cover, with those under 50 cm⁻¹ raised to that. The spread is that of the methods with dispersion. It isn't the whole error, since tunnelling, other paths, anharmonic motion and the other atoms' entropy are left out. None is given where a barrier is too low for the theory, or from a molecule that the method binds by under 3kT. They haven't been checked against measurements, and aren't rates of growth or etching.", "tables": [{"of": "From the adsorbed complex over the saddle. The molecule can desorb instead, so this doesn't rank gases by how readily they react.", "rates": [{"celsius": 100, "log10_per_second": {"r²SCAN+rVV10": 2.7, "HSE06-D3(BJ)": 1.8, "rev-vdW-DF2": 2.1, "RPBE": null, "ωB97M-V on a cluster": 1.9}, "spread_in_decades": 0.9}, {"celsius": 200, "log10_per_second": {"r²SCAN+rVV10": 4.5, "HSE06-D3(BJ)": 3.8, "rev-vdW-DF2": 4.0, "RPBE": null, "ωB97M-V on a cluster": 3.9}, "spread_in_decades": 0.7}, {"celsius": 300, "log10_per_second": {"r²SCAN+rVV10": 5.6, "HSE06-D3(BJ)": 5.1, "rev-vdW-DF2": 5.2, "RPBE": null, "ωB97M-V on a cluster": 5.1}, "spread_in_decades": 0.5}, {"celsius": 400, "log10_per_second": {"r²SCAN+rVV10": 6.5, "HSE06-D3(BJ)": 6.0, "rev-vdW-DF2": 6.1, "RPBE": null, "ωB97M-V on a cluster": 6.0}, "spread_in_decades": 0.5}]}, {"of": "Backwards from the path's end over the saddle. The molecule can desorb instead, so this doesn't rank gases by how readily they react.", "rates": [{"celsius": 100, "log10_per_second": {"r²SCAN+rVV10": 3.3, "HSE06-D3(BJ)": 2.8, "rev-vdW-DF2": 4.1, "RPBE": null, "ωB97M-V on a cluster": 1.3}, "spread_in_decades": 2.8}, {"celsius": 200, "log10_per_second": {"r²SCAN+rVV10": 5.2, "HSE06-D3(BJ)": 4.7, "rev-vdW-DF2": 5.8, "RPBE": null, "ωB97M-V on a cluster": 3.6}, "spread_in_decades": 2.2}, {"celsius": 300, "log10_per_second": {"r²SCAN+rVV10": 6.4, "HSE06-D3(BJ)": 6.0, "rev-vdW-DF2": 6.9, "RPBE": null, "ωB97M-V on a cluster": 5.1}, "spread_in_decades": 1.8}, {"celsius": 400, "log10_per_second": {"r²SCAN+rVV10": 7.2, "HSE06-D3(BJ)": 6.9, "rev-vdW-DF2": 7.7, "RPBE": null, "ωB97M-V on a cluster": 6.1}, "spread_in_decades": 1.6}]}]}, "notes": ["A separate search over sites and conformers found no product of this equation alone that lies more than 0.05 eV below this path's.", "HSE06-D3(BJ)'s exact exchange is on VASP's coarser grid (PRECFOCK = Fast). "], "states": {"about": "All of these are r²SCAN+rVV10's, unless a key names another method. An atom's number is its place in the cell, and a bonded neighbour is any atom within about 1.3 times the sum of the covalent radii, which at a saddle can be a mere contact. Energies count from the surface before the step, with any arriving gas far away. An imaginary wavenumber is from DFT's curvature along a direction that the optimiser's model gave, so its size is roughly a lower limit. Stiff vibrations are the harmonic ones above 1300 cm⁻¹, of the atoms around the reacting bonds alone. A slab's gap and edges are those of the whole thin slab at its k-points, surface states and underside included, so they aren't the material's own. Where a molecule has no bound empty level, its LUMO is a state of its box. The dipole is the whole cell's, and is positive where its positive end is on top. Bader's charges are from VASP's smooth valence density, in basins that critic2 found, and in tests lay up to 0.23 e from those of our DFT code (about 6% of Si's, and 10% of H's). ", "in_order": [{"state": "the surface before the step", "is": "a minimum", "lengths_Å": {"N103–H115": 1.01}, "stiff_vibrations_per_cm": [1590, 3427, 3531], "bonded_neighbours_Å": {"N103": "H115 1.01, H113 1.02, Si79 1.73", "H115": "N103 1.01"}, "bader_charges_e": {"N103": -1.67, "H115": 0.42}, "gap_eV": {"r²SCAN+rVV10": 4.12, "HSE06-D3(BJ)": 4.67}, "band_edges_from_the_vacuum_eV": {"r²SCAN+rVV10": {"highest_filled": -4.84, "lowest_empty": -0.72}, "HSE06-D3(BJ)": {"highest_filled": -5.51, "lowest_empty": -0.84}}, "dipole_e_Å": 0.64}, {"state": "the arriving gas", "is": "a molecule of TiC₈H₂₄N₄", "lengths_Å": {"Ti121–N132": 1.91}, "bonded_neighbours_Å": {"Ti121": "N150 1.91, N123 1.91, N132 1.91, N141 1.91", "N132": "C131 1.44, C133 1.45, Ti121 1.91"}, "bader_charges_e": {"Ti121": 2.04, "N132": -1.26}, "homo_lumo_gap_eV": {"r²SCAN+rVV10": 3.45, "HSE06-D3(BJ)": 4.54}}, {"state": "the adsorbed complex", "is": "a minimum off the path, the lowest that was found with the gas whole, which may lie at another site", "energy_eV": -0.89, "lengths_Å": {"Ti121–N132": 1.91, "N123–H116": 2.49, "N141–H118": 2.49}, "bonded_neighbours_Å": {"H116": "N104 1.02", "H118": "N106 1.02", "Ti121": "N150 1.90, N132 1.91, N123 1.92, N141 1.93", "N123": "C124 1.45, C122 1.45, Ti121 1.92", "N132": "C133 1.44, C131 1.45, Ti121 1.91", "N141": "C142 1.45, C140 1.45, Ti121 1.93"}, "bader_charges_e": {"H116": 0.43, "H118": 0.43, "Ti121": 2.04, "N123": -1.27, "N132": -1.27, "N141": -1.29, "sum over the atoms from the gas": 0.01}, "gap_eV": {"r²SCAN+rVV10": 3.4, "HSE06-D3(BJ)": 4.49}, "dipole_e_Å": 0.71}, {"state": "the path's start", "is": "a minimum", "energy_eV": -0.31, "lengths_Å": {"H115–N132": 2.34, "Ti121–N103": 2.34, "N103–H115": 1.02, "Ti121–N132": 2.06}, "other_bonds_since_the_reactants": "N105–Ti121 formed"}, {"state": "the saddle", "is": "a saddle", "energy_eV": -0.14, "lengths_Å": {"H115–N132": 1.4, "Ti121–N103": 2.19, "N103–H115": 1.2, "Ti121–N132": 2.3}, "angles_deg": {"N103–H115–N132": 151, "Ti121–N132–H115": 66, "H115–N103–Ti121": 72, "N132–Ti121–N103": 68}, "imaginary_wavenumber_per_cm": 726, "bonded_neighbours_Å": {"N103": "H113 1.02, H115 1.20, Si79 1.72, Ti121 2.19", "H115": "N103 1.20, Ti121 2.15", "Ti121": "N141 1.94, N150 1.95, N123 1.98, N103 2.19, N132 2.30, N105 2.40, H115 2.15", "N132": "C131 1.45, C133 1.45, Ti121 2.30"}, "bader_charges_e": {"N103": -1.77, "H115": 0.5, "Ti121": 2.12, "N132": -1.24}, "gap_eV": {"r²SCAN+rVV10": 2.43, "HSE06-D3(BJ)": 3.54}, "dipole_e_Å": 0.39, "other_bonds_since_the_reactants": "N105–Ti121 formed"}, {"state": "the path's end", "is": "a minimum", "energy_eV": -0.94, "lengths_Å": {"H115–N132": 1.02, "Ti121–N103": 2.01, "N103–H115": 2.35, "Ti121–N132": 2.57}, "bonded_neighbours_Å": {"N103": "H113 1.01, Si79 1.68, Ti121 2.01", "H115": "N132 1.02", "Ti121": "N141 1.95, N123 1.97, N150 1.98, N103 2.01, N105 2.36, N132 2.57", "N132": "H115 1.02, C133 1.46, C131 1.46, Ti121 2.57"}, "bader_charges_e": {"N103": -1.76, "H115": 0.44, "Ti121": 2.12, "N132": -1.16}, "gap_eV": {"r²SCAN+rVV10": 2.63, "HSE06-D3(BJ)": 3.68}, "dipole_e_Å": 0.34, "other_bonds_since_the_reactants": "N105–Ti121 formed"}, {"state": "the surface after the step", "is": "a minimum", "lengths_Å": {"Ti121–N103": 1.95}, "stiff_vibrations_per_cm": [3515], "bonded_neighbours_Å": {"N103": "H113 1.01, Si79 1.70, Ti121 1.95", "Ti121": "N123 1.93, N150 1.94, N103 1.95, N141 1.96, N105 2.35"}, "bader_charges_e": {"N103": -1.77, "Ti121": 2.09}, "gap_eV": {"r²SCAN+rVV10": 3.08, "HSE06-D3(BJ)": 4.04}, "band_edges_from_the_vacuum_eV": {"r²SCAN+rVV10": {"highest_filled": -4.54, "lowest_empty": -1.46}, "HSE06-D3(BJ)": {"highest_filled": -5.16, "lowest_empty": -1.12}}, "dipole_e_Å": 0.4, "other_bonds_since_the_reactants": "N105–Ti121 formed"}, {"state": "the leaving gas", "is": "a molecule of C₂H₇N", "lengths_Å": {"H115–N132": 1.01}, "bonded_neighbours_Å": {"H115": "N132 1.01", "N132": "H115 1.01, C133 1.45, C131 1.45"}, "bader_charges_e": {"H115": 0.39, "N132": -1.14}, "homo_lumo_gap_eV": {"r²SCAN+rVV10": 5.13, "HSE06-D3(BJ)": 5.61}}]}, "structures": {"about": "Positions in Å of the reacting groups and the atoms that hold them, with the vacuum along +z. The slab is periodic in its plane, so two bonded atoms may be printed a cell apart. The minima and saddles are r²SCAN+rVV10's.", "the path's start": "Si79 1.33 9.19 12.82; N103 1.18 8.91 14.54; N105 -0.92 10.99 14.61; H113 2.08 8.94 15.01; H115 0.80 7.98 14.68; Ti121 -0.16 9.58 16.34; C122 2.34 11.43 15.57; N123 1.27 11.05 16.46; C124 1.51 11.69 17.74; H125 2.11 11.15 14.53; H126 2.51 12.52 15.58; H127 3.32 10.98 15.83; H128 2.46 11.38 18.19; H129 0.71 11.47 18.45; H130 1.57 12.79 17.64; C131 -1.01 6.64 15.58; N132 -1.34 8.04 15.63; C133 -2.77 8.20 15.67; H134 -1.37 6.14 14.66; H135 0.07 6.47 15.63; H136 -1.45 6.07 16.42; H137 -3.07 9.23 15.49; H138 -3.21 7.89 16.64; H139 -3.28 7.58 14.90; C140 2.30 8.44 17.75; N141 0.88 8.40 17.50; C142 0.28 7.34 18.28; H143 2.78 9.23 17.16; H144 2.79 7.48 17.51; H145 2.53 8.64 18.81; H146 -0.81 7.34 18.16; H147 0.66 6.34 18.00; H148 0.51 7.46 19.35; C149 -1.25 10.10 19.10; N150 -1.42 10.28 17.67; C151 -2.64 11.03 17.45; H152 -0.30 9.62 19.33; H153 -1.28 11.07 19.63; H154 -2.06 9.49 19.52; H155 -2.89 11.13 16.40; H156 -3.49 10.54 17.95; H157 -2.57 12.05 17.88", "the saddle": "Si79 1.32 9.20 12.85; N103 1.07 8.96 14.54; N105 -0.82 11.05 14.61; H113 1.73 8.27 14.87; H115 -0.03 8.50 14.71; Ti121 0.26 9.83 16.37; C122 2.90 11.26 15.61; N123 1.64 11.25 16.31; C124 1.56 12.45 17.13; H125 2.98 10.42 14.91; H126 3.04 12.20 15.04; H127 3.76 11.22 16.31; H128 2.35 12.48 17.90; H129 0.60 12.53 17.62; H130 1.71 13.36 16.51; C131 -0.85 6.76 15.85; N132 -1.09 8.16 15.56; C133 -2.51 8.40 15.50; H134 -1.28 6.10 15.06; H135 0.22 6.56 15.90; H136 -1.30 6.43 16.80; H137 -2.73 9.37 15.04; H138 -2.99 8.38 16.49; H139 -3.04 7.64 14.89; C140 2.60 8.51 17.76; N141 1.18 8.61 17.57; C142 0.48 7.75 18.50; H143 3.14 9.15 17.05; H144 2.96 7.47 17.63; H145 2.90 8.82 18.78; H146 -0.60 7.87 18.40; H147 0.72 6.69 18.34; H148 0.75 7.99 19.54; C149 -0.61 10.73 19.01; N150 -1.02 10.60 17.62; C151 -2.37 11.09 17.49; H152 0.43 10.44 19.15; H153 -0.72 11.78 19.35; H154 -1.25 10.12 19.68; H155 -2.77 10.96 16.49; H156 -3.05 10.57 18.18; H157 -2.44 12.16 17.75", "the path's end": "Si79 1.33 9.21 12.90; N103 1.25 9.17 14.58; N105 -0.85 11.01 14.57; H113 1.85 8.42 14.94; H115 -0.93 8.30 14.55; Ti121 0.40 9.90 16.24; C122 2.86 11.61 15.71; N123 1.55 11.50 16.30; C124 1.25 12.72 17.02; H125 3.06 10.78 15.03; H126 2.96 12.56 15.15; H127 3.66 11.64 16.47; H128 1.93 12.88 17.88; H129 0.23 12.71 17.40; H130 1.38 13.60 16.36; C131 -0.76 6.69 15.74; N132 -1.22 8.05 15.49; C133 -2.67 8.14 15.60; H134 -1.20 5.96 15.03; H135 0.32 6.65 15.66; H136 -1.05 6.39 16.75; H137 -3.01 9.09 15.18; H138 -2.97 8.10 16.65; H139 -3.18 7.33 15.06; C140 2.74 8.63 17.60; N141 1.30 8.66 17.45; C142 0.66 7.83 18.43; H143 3.23 9.24 16.83; H144 3.14 7.60 17.52; H145 3.06 9.01 18.58; H146 -0.42 7.92 18.37; H147 0.93 6.76 18.31; H148 0.96 8.11 19.46; C149 -0.56 10.75 18.85; N150 -1.01 10.55 17.48; C151 -2.40 10.91 17.41; H152 0.51 10.55 18.95; H153 -0.74 11.78 19.19; H154 -1.09 10.09 19.55; H155 -2.82 10.77 16.41; H156 -3.01 10.31 18.11; H157 -2.56 11.97 17.69"}, "notes_on_the_results": {"doubts": ["The path's start lies 0.58 eV above the adsorbed complex. No path up to it was converged, so a higher saddle may lie there. Or a much easier way may start from that complex."]}, "run_times": ["search for the step's paths with the learned potential PET-MAD and D3(BJ) (157 atoms): 11,467 s on 16 vCPUs (AMD EPYC).", "first guesses at the step's saddles with the learned potential PET-MAD and D3(BJ) (157 atoms): 783 s on 16 vCPUs (AMD EPYC).", "searches for saddles and their ends with a learned potential, and not DFT, 3 runs (157 atoms): 35 to 200 s each on one shared H100.", "relaxations with a learned potential, and not DFT, 2 runs (147 to 157 atoms): 34 to 60 s each on one shared H100.", "checks of the proposed structures with the learned potential PET-MAD and D3(BJ), 2 runs (157 atoms): 63 to 1,978 s each on 8 vCPUs (Intel Xeon).", "search for the lowest product with the learned potential PET-MAD and D3(BJ) (157 atoms): 808 s on 16 vCPUs (AMD EPYC).", "single points of a molecule or a capped cluster in HSE06-D3(BJ), ωB97M-V, r²SCAN+rVV10, in a triple-zeta basis, in PySCF, 2 runs (10 to 14 atoms): 36 to 57 s each on 8 vCPUs (AMD EPYC, Intel Xeon).", "single points of a molecule or a capped cluster in HSE06-D3(BJ), ωB97M-V, r²SCAN+rVV10, in a triple-zeta basis, in PySCF, 2 runs (37 to 41 atoms): 508 to 572 s each on 16 vCPUs (Intel Xeon).", "single points of a molecule or a capped cluster in HSE06-D3(BJ), ωB97M-V, r²SCAN+rVV10, in a triple-zeta basis, in PySCF, 3 runs (51 atoms): 556 to 567 s each on 32 vCPUs (AMD EPYC, Intel Xeon)."]}